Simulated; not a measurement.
{"material": "amorphous SiO₂/largely crystalline HfO₂ with an oxide layer of 75% Dy and 25% Tl", "family": "dipole layers between amorphous silica and largely crystalline hafnia", "design": {"dopant": "Tl", "codopant": "Dy", "share": 75}, "added_cations_1e14_per_cm2": {"Dy": 5.44, "Tl": 1.81}, "method": "Learned potentials made this structure. NEP89 quenched the two films, and PET-MAD relaxed them, and then, with every mass set to 25 u, melted the middle of the stack at 5000 K, held it at 3200 K for 4.5 ps, cooled it to 1400 K in 9 ps and then to 100 K, and relaxed it. r²SCAN in our DFT code at 500 eV (PAW, Γ point, dipole correction) then relaxed it for up to 12 steps, towards 0.12 eV/Å. Atoms tagged 0 stayed where the potentials put them, and those tagged 2 moved as one body. The undoped stacks' and crystalline oxides' values were calculated beforehand in our DFT code, with the same PAW files. A threshold shift is the vacuum step of a blank, which is the same stack with a layer of HfO₂, less this stack's. The learned potential is poor for open 4f shells, so it melted Y in place of Dy, and only the DFT relaxation tells the two apart. There Dy is trivalent, with its 4f electrons held in the core, so their levels are left out of the gap.", "check_against_measurements": "This method missed its check: for six elements, differences between mean shifts were 0.32 V off, where 0.25 was allowed and predicting no change gives 0.44. That supports a large change's direction, and not its size. The other quantities are unchecked. Measured with Dy alone, in other stacks: about −0.25 V from a 1 nm cap, of which an unknown share reached the interface (Van Elshocht et al., Journal of Vacuum Science and Technology B 27, 209, 2009). No measured shift was compared for Tl.", "limits": "There is no silicon channel, gate metal or fixed charge, and the layer was put at the interface by hand. The potentials have no explicit long-range electrostatics. PET-MAD's energies favour large dipoles more than r²SCAN's do, so it probably exaggerates differences between layers. The slab's free faces can set its gap. The melt's height is fixed by an assumed volume for each oxide, which the added thickness mostly repeats.", "note": "This is one small glass. Its step scatters from glass to glass by 0.6 to 1.2 V, depending on the layer, so only the mean of many is a prediction. A state's shares are as our DFT code divides it among the atoms, and another division would give other shares.", "caution": "Some of these results are doubtful; see the notes after them.", "zero_of_the_shifts": "The blank only adds HfO₂ to HfO₂, which should shift nothing, yet its vacuum step lies 0.26 ± 0.05 V from that of the stack with no layer, for an unknown cause. So the zero of these shifts is unsure by about that much, and those from the blank were mostly more negative than the measured ones.", "threshold_shift_of_all_cells_V": {"mean": -0.504, "standard_error": 0.078, "cells": 124, "mean_from_the_stack_with_no_layer": -0.222}, "r2SCAN": {"vacuum_step_hafnia_less_silica_eV": -1.311, "slab_gap_eV": 4.129, "highest_filled_state_shares": {"Si": 0.0, "O": 0.94, "Hf": 0.03, "Dy": 0.02, "Tl": 0.01}, "lowest_empty_state_shares": {"Si": 0.02, "O": 0.4, "Hf": 0.03, "Dy": 0.12, "Tl": 0.42}, "threshold_shift_V": -0.621, "largest_force_left_eV_per_angstrom": 0.096, "dopants": {"Dy": {"effective_coordination_number": 5.48, "oxygen_bond_angstrom": 2.274, "share_of_its_oxygens_on_Si": 0.32, "share_of_its_oxygens_on_Hf": 0.71}, "Tl": {"effective_coordination_number": 3.1, "oxygen_bond_angstrom": 2.675, "share_of_its_oxygens_on_Si": 0.89, "share_of_its_oxygens_on_Hf": 0.22}}, "Si_O_Si_bridges": 43, "oxygens_on_one_Si": 10, "O_O_bonds": 0}, "structure_from_the_learned_potentials": {"cell_angstrom": [10.5, 10.5, 29.0], "elements": "Si O O O O Si Si O O O Si O Si O O Si Si O Si Si O O O O O O O Si O O Si O O O O O O O Si O Si Si O O Si O Si O O O O Si O O O O Si O O O Si O O Si O O Si O O Si Si Si O Hf Hf O O O O O O O O Hf O Hf O O O O O Hf O Hf O Hf O O O O O Hf Hf O O Hf Hf O O O O O Hf Hf O O O O Hf Hf O O O O Hf Hf O O O O Hf Hf O O Hf Hf O Hf Hf O O O Hf O O O O O Dy Dy Dy O O Dy O O O Dy Tl O Dy Tl", "tags": "000001011011011100101010101100101100001101100101011011011110000110100100221222121111112221212121122121112212111222111122122112111222222112212211111111111111111111", "positions_angstrom": [[2.89, 8.423, 5.724], [7.888, 6.806, 6.072], [8.286, 2.009, 7.05], [9.665, 8.575, 5.576], [4.387, 8.602, 5.149], [8.2, 1.548, 13.413], [6.776, 9.222, 8.606], [4.178, 3.303, 9.753], [2.736, 4.998, 14.76], [8.072, 8.752, 7.742], [1.728, 8.985, 13.76], [0.389, 5.498, 9.987], [1.938, 3.24, 6.791], [7.321, 10.489, 9.484], [3.584, 6.884, 16.458], [9.316, 5.948, 9.826], [1.843, 8.073, 8.265], [3.144, 2.26, 6.311], [3.358, 6.501, 14.889], [1.388, 6.0, 6.266], [6.235, 2.076, 10.508], [4.971, 0.527, 5.559], [2.137, 9.004, 12.173], [1.742, 9.541, 5.367], [8.508, 4.801, 10.734], [8.966, 5.626, 8.26], [9.201, 7.403, 10.485], [9.304, 3.753, 11.682], [0.643, 9.047, 7.724], [0.4, 2.81, 6.487], [0.269, 1.294, 10.104], [2.182, 4.626, 6.028], [6.924, 8.167, 12.342], [6.531, 6.956, 16.477], [7.006, 9.18, 5.314], [5.868, 2.868, 6.003], [1.496, 6.551, 7.797], [10.315, 5.756, 5.968], [2.734, 7.821, 11.29], [6.262, 8.152, 9.709], [8.16, 8.385, 6.147], [6.723, 0.589, 10.876], [8.336, 3.075, 12.79], [10.125, 0.452, 6.096], [8.85, 5.644, 6.637], [1.904, 1.631, 10.155], [0.329, 9.528, 6.186], [2.228, 8.137, 9.798], [4.987, 1.571, 8.062], [10.022, 2.572, 10.828], [2.073, 6.43, 11.826], [9.874, 1.693, 7.068], [10.434, 10.456, 10.875], [4.348, 7.709, 11.406], [2.157, 7.042, 5.289], [5.514, 10.104, 11.317], [5.775, 8.467, 11.238], [2.225, 4.006, 11.075], [6.391, 1.305, 19.124], [5.635, 9.435, 7.479], [4.702, 1.822, 6.47], [6.578, 3.609, 8.365], [3.113, 8.473, 7.341], [1.165, 5.192, 11.352], [2.276, 7.599, 14.369], [1.97, 3.516, 8.376], [2.572, 3.074, 9.798], [10.328, 1.296, 8.553], [8.047, 4.34, 6.173], [5.527, 2.651, 9.16], [7.188, 3.207, 6.895], [5.518, 9.542, 5.865], [3.366, 2.13, 22.024], [10.366, 0.66, 23.417], [5.085, 7.628, 17.77], [6.862, 2.13, 22.028], [5.111, 4.617, 23.794], [5.117, 7.058, 23.844], [5.098, 9.065, 20.211], [5.118, 9.867, 23.79], [10.419, 3.243, 18.135], [2.494, 10.329, 14.297], [3.729, 6.67, 18.952], [3.262, 9.974, 19.782], [8.708, 0.667, 19.902], [10.475, 4.817, 19.505], [10.363, 4.658, 21.836], [10.36, 7.381, 22.031], [10.371, 9.909, 21.832], [8.197, 1.11, 16.855], [1.619, 9.864, 23.788], [6.606, 0.282, 15.981], [3.363, 4.658, 21.838], [3.191, 4.979, 19.76], [10.364, 2.132, 22.03], [7.031, 4.83, 19.682], [1.64, 8.682, 20.002], [3.364, 7.379, 22.034], [8.612, 4.617, 23.792], [6.332, 6.569, 19.048], [6.868, 7.377, 22.025], [1.582, 1.962, 18.643], [3.205, 10.473, 16.204], [1.552, 9.403, 16.504], [1.618, 1.806, 23.84], [3.367, 0.66, 23.415], [5.086, 2.54, 18.273], [8.61, 7.062, 23.851], [4.959, 1.396, 16.603], [10.437, 0.766, 18.078], [8.655, 3.482, 20.183], [3.37, 9.904, 21.833], [6.864, 5.911, 23.421], [8.612, 3.247, 22.319], [1.472, 6.003, 19.959], [5.092, 3.846, 20.063], [2.103, 1.744, 16.6], [3.262, 3.812, 18.033], [6.863, 0.662, 23.419], [8.614, 8.497, 22.316], [5.044, 9.447, 15.513], [1.612, 4.614, 23.792], [8.618, 9.87, 23.784], [3.662, 9.243, 17.918], [8.638, 2.104, 18.523], [1.614, 8.495, 22.316], [8.526, 8.665, 20.131], [3.6, 1.312, 19.007], [1.465, 0.599, 20.051], [5.112, 1.81, 23.846], [5.113, 3.249, 22.319], [5.117, 8.495, 22.317], [1.608, 7.056, 23.846], [6.865, 9.907, 21.836], [10.359, 5.91, 23.422], [6.923, 10.011, 19.771], [1.635, 3.424, 20.147], [1.615, 3.248, 22.316], [3.361, 5.909, 23.424], [0.761, 5.623, 17.503], [8.612, 1.81, 23.846], [6.865, 4.655, 21.837], [10.3, 9.853, 19.609], [6.952, 3.581, 18.095], [10.058, 8.616, 17.944], [9.561, 1.08, 14.113], [0.04, 4.613, 12.406], [4.723, 6.538, 14.03], [1.779, 4.1, 16.418], [9.973, 10.174, 16.003], [9.304, 9.018, 11.926], [0.103, 9.025, 13.814], [6.878, 1.367, 14.307], [6.326, 7.925, 14.581], [7.897, 0.574, 12.025], [6.636, 9.195, 17.952], [7.942, 9.284, 15.404], [8.176, 7.498, 17.955], [1.38, 1.888, 13.327], [8.805, 5.835, 19.196], [1.737, 7.559, 17.935], [4.742, 4.381, 12.833]]}, "structure_after_r2SCAN": {"cell_angstrom": [10.5, 10.5, 29.0], "elements": "Si O O O O Si Si O O O Si O Si O O Si Si O Si Si O O O O O O O Si O O Si O O O O O O O Si O Si Si O O Si O Si O O O O Si O O O O Si O O O Si O O Si O O Si O O Si Si Si O Hf Hf O O O O O O O O Hf O Hf O O O O O Hf O Hf O Hf O O O O O Hf Hf O O Hf Hf O O O O O Hf Hf O O O O Hf Hf O O O O Hf Hf O O O O Hf Hf O O Hf Hf O Hf Hf O O O Hf O O O O O Dy Dy Dy O O Dy O O O Dy Tl O Dy Tl", "tags": "000001011011011100101010101100101100001101100101011011011110000110100100221222121111112221212121122121112212111222111122122112111222222112212211111111111111111111", "positions_angstrom": [[2.89, 8.423, 5.724], [7.888, 6.806, 6.072], [8.286, 2.009, 7.05], [9.665, 8.575, 5.576], [4.387, 8.602, 5.149], [8.026, 1.603, 13.403], [6.776, 9.222, 8.606], [4.149, 3.294, 9.759], [2.398, 4.982, 14.711], [8.072, 8.752, 7.742], [1.464, 8.987, 13.736], [0.343, 5.529, 10.002], [1.938, 3.24, 6.791], [7.324, 10.467, 9.511], [3.236, 6.867, 16.412], [9.271, 5.967, 9.823], [1.843, 8.073, 8.265], [3.144, 2.26, 6.311], [3.024, 6.483, 14.848], [1.388, 6.0, 6.266], [6.228, 2.096, 10.486], [4.971, 0.527, 5.559], [1.936, 8.972, 12.17], [1.742, 9.541, 5.367], [8.448, 4.832, 10.719], [8.966, 5.626, 8.26], [9.112, 7.429, 10.445], [9.227, 3.768, 11.656], [0.643, 9.047, 7.724], [0.4, 2.81, 6.487], [0.221, 1.313, 10.114], [2.182, 4.626, 6.028], [6.8, 8.206, 12.319], [6.182, 6.983, 16.4], [7.006, 9.18, 5.314], [5.868, 2.868, 6.003], [1.496, 6.551, 7.797], [10.315, 5.756, 5.968], [2.633, 7.83, 11.307], [6.19, 8.162, 9.687], [8.16, 8.385, 6.147], [6.669, 0.607, 10.858], [8.234, 3.108, 12.755], [10.125, 0.452, 6.096], [8.85, 5.644, 6.637], [1.858, 1.637, 10.176], [0.329, 9.528, 6.186], [2.19, 8.145, 9.799], [4.987, 1.571, 8.062], [9.952, 2.6, 10.796], [2.028, 6.416, 11.833], [9.874, 1.693, 7.068], [10.348, 10.497, 10.903], [4.246, 7.791, 11.43], [2.157, 7.042, 5.289], [5.425, 10.148, 11.247], [5.677, 8.508, 11.2], [2.178, 4.011, 11.072], [5.976, 1.356, 19.04], [5.635, 9.435, 7.479], [4.702, 1.822, 6.47], [6.578, 3.609, 8.365], [3.113, 8.473, 7.341], [1.112, 5.186, 11.358], [1.931, 7.581, 14.36], [1.97, 3.516, 8.376], [2.542, 3.07, 9.809], [10.328, 1.296, 8.553], [8.047, 4.34, 6.173], [5.504, 2.672, 9.153], [7.188, 3.207, 6.895], [5.518, 9.542, 5.865], [2.954, 2.184, 21.917], [9.954, 0.713, 23.31], [4.723, 7.652, 17.698], [6.45, 2.183, 21.921], [4.699, 4.671, 23.687], [4.705, 7.112, 23.738], [4.7, 9.107, 20.108], [4.706, 9.92, 23.683], [10.02, 3.288, 18.011], [2.253, 10.322, 14.255], [3.352, 6.706, 18.892], [2.868, 10.006, 19.683], [8.304, 0.712, 19.796], [10.08, 4.862, 19.391], [9.951, 4.711, 21.73], [9.948, 7.434, 21.924], [9.959, 9.962, 21.726], [7.818, 1.134, 16.787], [1.207, 9.917, 23.681], [6.281, 0.311, 15.857], [2.951, 4.712, 21.731], [2.789, 5.014, 19.657], [9.952, 2.186, 21.924], [6.635, 4.869, 19.581], [1.248, 8.726, 19.895], [2.952, 7.432, 21.927], [8.2, 4.671, 23.685], [5.962, 6.619, 18.97], [6.456, 7.43, 21.918], [1.197, 2.001, 18.541], [2.881, 10.51, 16.171], [1.211, 9.444, 16.434], [1.206, 1.859, 23.733], [2.955, 0.713, 23.308], [4.698, 2.584, 18.159], [8.198, 7.115, 23.745], [4.623, 1.451, 16.476], [10.053, 0.812, 17.997], [8.248, 3.523, 20.075], [2.958, 9.957, 21.726], [6.452, 5.964, 23.314], [8.2, 3.301, 22.212], [1.071, 6.05, 19.843], [4.684, 3.886, 19.942], [1.712, 1.774, 16.48], [2.823, 3.83, 17.929], [6.451, 0.715, 23.312], [8.202, 8.551, 22.209], [4.718, 9.458, 15.436], [1.2, 4.667, 23.686], [8.206, 9.924, 23.678], [3.296, 9.249, 17.835], [8.243, 2.155, 18.43], [1.202, 8.548, 22.209], [8.127, 8.714, 20.016], [3.205, 1.315, 18.836], [1.085, 0.65, 19.957], [4.7, 1.864, 23.74], [4.701, 3.303, 22.212], [4.705, 8.549, 22.211], [1.196, 7.109, 23.739], [6.453, 9.96, 21.729], [9.947, 5.963, 23.315], [6.522, 10.06, 19.669], [1.22, 3.467, 20.039], [1.203, 3.301, 22.21], [2.949, 5.962, 23.317], [0.362, 5.666, 17.406], [8.2, 1.864, 23.739], [6.453, 4.708, 21.73], [9.909, 9.902, 19.516], [6.55, 3.627, 17.982], [9.7, 8.662, 17.859], [9.352, 1.172, 14.185], [-0.033, 4.613, 12.394], [4.397, 6.516, 14.004], [1.324, 4.111, 16.321], [9.642, 10.212, 15.966], [9.143, 9.048, 11.878], [-0.155, 9.075, 13.764], [6.647, 1.435, 14.215], [6.003, 7.939, 14.506], [7.805, 0.591, 12.039], [6.26, 9.241, 17.852], [7.613, 9.319, 15.318], [7.812, 7.549, 17.877], [1.195, 1.879, 13.351], [8.406, 5.87, 19.104], [1.364, 7.588, 17.861], [4.482, 4.196, 13.112]]}, "notes_on_the_results": {"known_limit": "Where our DFT code holds a lanthanide's 4f shell in the core, it uses pslibrary's PAW files with an added f projector. That projector was set by agreement with VASP, so a repeat in VASP isn't wholly independent. "}, "run_times": ["melt and quench of 2 cells with the learned potential PET-MAD, 64 runs (162 atoms): 2,609 to 7,715 s each on 4 vCPUs (AMD EPYC, Intel Xeon).", "r²SCAN relaxation in our DFT code, 124 runs (162 atoms): 99 to 851 s each on 16 vCPUs (AMD EPYC, Intel Xeon).", "HSE06 single point in our DFT code, 4 runs (162 atoms): 441 to 795 s each on 16 vCPUs (AMD EPYC, Intel Xeon)."]}